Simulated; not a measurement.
{"formula": "Ti6IrN4", "space_group": "Cmcm", "property": "orbital make-up of the electronic states", "method": {"name": "r²SCAN, with Löwdin's projections of the states", "program": "our DFT code", "known_error": "In our tests on 61 crystals, our DFT code and VASP agreed within 0.05 eV on a centre and 1 point on a share nine times in ten, but another choice of orbitals often changes a share by 10 to 60% of itself, and typically moves a centre by 0.1 eV, or by 0.3 for an early metal's d and 0.7 for a metal's p."}, "notes": ["Our DFT code projects the states on free atoms' orbitals, made orthogonal by Löwdin's method, and our own script averages over energy, so counts and shares are approximate.", "A shell's centre is the mean energy of the middle 80% of its filled states, over all its element's atoms, and its marks are the means around their 10% and 90% points. Its count includes its share of the bonds, so a formally empty shell has one too.", "What a shell has below the lowest energy that is counted, as in the 2s bands of N, O and F, is left out, so its count can be short.", "Energies are from the Fermi level, and states are counted down to −12 eV. A shell may have gaps between its marks, so its centre is a mean and needn't be a level. Weight in a distant band can pull a mark far out, and the centre too.", "Densities of states are of both spins, and are converged to about 5%, except beside narrow peaks and in dips. Those at the Fermi level are averaged over about 0.1 eV, so beside a steep edge they take in its tail.", "The rest of the states lies in shells that aren't named, such as most elements' outer s, or in no orbital, as between the atoms. Most metals' empty p shells aren't projected on, so their neighbours' counts and shares take in part of that weight.", "These states are calculated without spin–orbit coupling, which would split Ir 5d."], "structure": {"cell": {"a": 3.01, "b": 10.301, "c": 16.036}, "sites": [["Ti", "4a", 0, 0, 0], ["Ti", "4c", 0, 0.1411, 0.25], ["Ti", "8f", 0, 0.2778, 0.5787], ["Ti", "8f", 0, 0.4613, 0.1481], ["Ir", "4c", 0, 0.834, 0.25], ["N", "8f", 0, 0.093, 0.1195], ["N", "8f", 0, 0.3623, 0.039]], "relaxed_in": "r²SCAN", "starting_structure": "a calculated one from the Alexandria database"}, "values": {"filled_shells": {"Ti 3d": {"electrons_per_atom": 2.6, "centre_eV": -3.15, "lower_mark_eV": -6.2, "upper_mark_eV": -0.4}, "Ir 5d": {"electrons_per_atom": 7.9, "centre_eV": -3.57, "lower_mark_eV": -5.0, "upper_mark_eV": -2.2}, "N 2p": {"electrons_per_atom": 4.2, "centre_eV": -5.43, "lower_mark_eV": -6.9, "upper_mark_eV": -3.9}}, "states_at_the_fermi_level_per_eV_per_atom": 0.49, "mean_states_per_eV_per_atom_in_ranges_from_the_fermi_level": {"−1.5 to 0 eV": 0.45, "−0.3 to 0 eV": 0.44, "0 to 0.3 eV": 0.46, "0 to 1.5 eV": 0.66}, "shares_at_the_fermi_level_percent": {"Ti 3d": 81, "Ir 5d": 7, "N 2p": 6, "the rest": 6}, "states_at_the_fermi_level_per_eV_per_atom_of_its_element": {"Ti 3d": 0.74, "Ir 5d": 0.37, "N 2p": 0.086}}, "ground_state": {"method": "r²SCAN", "program": "our DFT code", "energy_above_hull_meV_per_atom": 29, "magnetic_order": "none"}, "notes_on_the_results": {"notes": ["Within 1.5 eV of the Fermi level the density of states, per eV and atom and averaged over about 0.1 eV, is highest (1.01) at the upper end of that range. Within 1.5 eV of the Fermi level it is lowest (0.29) at −0.70 eV."]}, "run_times": {"this_property": ["Our DFT code, r²SCAN single point with density of states (22 atoms, 432 k-points, 2,116-point k-mesh for the density of states): 59 s on 16 vCPUs (AMD EPYC)."]}}